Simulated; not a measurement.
{"formula": "Rb3Ta(O2)4", "space_group": "I-42m", "property": "orbital make-up of the electronic states", "method": {"name": "r²SCAN, with Löwdin's projections of the states", "program": "our DFT code", "known_error": "In our tests on 61 crystals, our DFT code and VASP agreed within 0.05 eV on a centre and 1 point on a share nine times in ten, but another choice of orbitals often changes a share by 10 to 60% of itself, and typically moves a centre by 0.1 eV, or by 0.3 for an early metal's d and 0.7 for a metal's p."}, "notes": ["Our DFT code projects the states on free atoms' orbitals, made orthogonal by Löwdin's method, and our own script averages over energy, so counts and shares are approximate.", "A shell's centre is the mean energy of the middle 80% of its filled states, over all its element's atoms, and its marks are the means around their 10% and 90% points. Its count includes its share of the bonds, so a formally empty shell has one too.", "What a shell has below the lowest energy that is counted, as in the 2s bands of N, O and F, is left out, so its count can be short.", "Energies are from the valence-band top, and states are counted down to −12 eV, or −17 for Rb 4p. A shell may have gaps between its marks, so its centre is a mean and needn't be a level. Weight in a distant band can pull a mark far out, and the centre too.", "The shares of the highest filled and the lowest empty state are means over any states that are degenerate with them. Those within 0.3 eV can differ, since a flatter band nearby can outweigh that state.", "The rest of the states lies in shells that aren't named, such as most elements' outer s, or in no orbital, as between the atoms. Most metals' empty p shells aren't projected on, so their neighbours' counts and shares take in part of that weight.", "These states are calculated without spin–orbit coupling, which would split Rb 4p and Ta 5d.", "The remaining notes are on the crystal's structure and ground state.", "In a wide-gap oxide of Ti, V, Nb, Ta, Mo or W, the gap in r²SCAN is typically 0 to 15% below the measured edge of absorption, by our tests."], "structure": {"cell": {"a": 7.096, "c": 7.977}, "sites": [["Rb", "2a", 0, 0, 0], ["Rb", "4d", 0, 0.5, 0.25], ["Ta", "2b", 0, 0, 0.5], ["O", "8i", 0.135, 0.135, 0.3153], ["O", "8i", 0.2045, 0.2045, 0.4809]], "relaxed_in": "r²SCAN", "starting_structure": "a calculated one from the Materials Project"}, "values": {"filled_shells": {"Rb 4p": {"electrons_per_atom": 6.0, "centre_eV": -9.54, "lower_mark_eV": -9.9, "upper_mark_eV": -9.1}, "Ta 5d": {"electrons_per_atom": 2.2, "centre_eV": -3.72, "lower_mark_eV": -5.5, "upper_mark_eV": -1.4}, "O 2p": {"electrons_per_atom": 4.5, "centre_eV": -3.27, "lower_mark_eV": -5.6, "upper_mark_eV": -0.2}}, "shares_within_0.3_eV_of_the_valence_band_top_percent": {"O 2p": 98, "the rest": 2}, "shares_within_0.3_eV_of_the_conduction_band_bottom_percent": {"O 2p": 67, "Ta 5d": 4, "the rest": 29}, "shares_of_the_highest_filled_state_percent": {"O 2p": 98, "the rest": 1}, "shares_of_the_lowest_empty_state_percent": {"O 2p": 64, "the rest": 36}}, "ground_state": {"method": "r²SCAN", "program": "our DFT code", "energy_above_hull_meV_per_atom": 96, "magnetic_order": "none"}, "notes_on_the_results": {"notes": ["The highest energy at which Rb 4p holds most of the states is −9.26 eV, and the next band begins 3.10 eV above that."]}, "run_times": {"this_property": ["Our DFT code, r²SCAN single point with density of states (12 atoms, 5×5×5 k-mesh, 11×11×11 k-mesh for the density of states): 18 s on 16 vCPUs (AMD EPYC)."]}}